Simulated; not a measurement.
{"formula": "La6RuCl11", "space_group": "C2/m", "property": "relaxed structure and formation energy", "method": {"name": "r²SCAN+rVV10", "program": "dft", "known_error": "On compounds with a large volume per atom in our tests, it missed measured formation enthalpies by 0.06 eV per atom and volumes by 1.7% on average. Its competing phases and elements may have used any of our builds. Put on one zero, their energies agreed within 0.13 meV per atom in nine of ten, but about one magnetic run in fifty ended in another state."}, "notes": ["A learned potential took the relaxation's first steps, and DFT finished it. No distortion of lower symmetry was looked for, except any that an order of spins or orbitals brings, so the crystal may be unstable against one.", "In our tests the cohesive energies of 22 transition metals missed by 0.4 eV per atom on average, and a compound carries its elements' errors in proportion.", "A label such as La1 counts that element's sites, in the structure's order.", "The formation energy is relative to double hcp La, hcp Ru and Cl₂ molecules.", "Our list of phases has no other structure of this formula, so none was compared.", "Its gap is called direct or indirect in the zone of the magnetic cell, which is twice as large as the crystal's primitive cell and folds its bands.", "r²SCAN+rVV10 can choose the wrong magnetic order, or give one to a crystal that really has none."], "caution": "Some of these results are doubtful; see the notes after them.", "structure": {"cell": {"a": 10.429, "b": 12.886, "c": 7.453, "beta": 95.26}, "sites": [["La", "4i", 0.1933, 0, 0.2353], ["La", "8j", 0.1405, 0.1545, 0.7687], ["Ru", "2a", 0, 0, 0], ["Cl", "2c", 0, 0, 0.5], ["Cl", "4i", 0.3124, 0, 0.6323], ["Cl", "8j", 0.1234, 0.2181, 0.3612], ["Cl", "8j", 0.1497, 0.3555, 0.9435]], "relaxed_in": "r²SCAN+rVV10", "before_relaxation": {"source": "a guess, made by putting other elements into another crystal's structure, and relaxing or resizing it with learned potentials", "space_group": "C2/m", "cell": {"a": 10.554, "b": 13.014, "c": 7.481, "beta": 95.04}, "sites": [["La", "4i", 0.1889, 0, 0.2324], ["La", "8j", 0.1389, 0.1559, 0.7654], ["Ru", "2a", 0, 0, 0], ["Cl", "2c", 0, 0, 0.5], ["Cl", "4i", 0.3066, 0, 0.6288], ["Cl", "8j", 0.124, 0.2177, 0.3632], ["Cl", "8j", 0.1512, 0.3552, 0.9426]]}}, "values": {"formation_energy_eV_per_atom": -2.438, "energy_above_hull_meV_per_atom": 0, "cohesive_energy_eV_per_atom": 5.02, "band_gap_eV": 0.28, "gap_is_direct": false, "least_direct_gap_eV": 0.31, "density_g_per_cm3": 4.41, "volume_Å3_per_atom": 27.71, "magnetic_order": "antiferromagnetic", "kind_of_order_is_decided_in_this_method": true, "net_moment_μB_per_formula_unit": 0.0, "dimensions_of_bonding": 3, "is_polar": false, "nearest_neighbours_Å": {"La–Ru": 2.55, "La–Cl": 2.89}, "neighbours": {"La1": "1 Ru at 2.55 Å and 6 Cl at 2.89 to 3.10 Å", "La2": "7 Cl at 2.90 to 3.18 Å and 1 Ru at 3.09 Å", "Ru": "6 La (2 at 2.55 and 4 at 3.09 Å, the nearest two 180° apart) [octahedron, uneven bonds, angles 80 to 100°]", "Cl1": "6 La (2 at 2.95 and 4 at 3.10 Å)", "Cl2": "3 La (2 at 2.92 and 1 at 3.10 Å)", "Cl3": "4 La at 2.95 to 3.18 Å", "Cl4": "3 La (1 at 2.89, 1 at 2.90 and 1 at 2.92 Å)"}, "shortest_distances_of_other_pairs_Å": {"La–La": 3.98}, "lowest_mixture_of_other_formulas": [{"formula": "LaCl3", "space_group": "P6_3/m", "share_of_atoms": 0.556, "formation_energy_eV_per_atom": -2.871, "structure_is_from": "the Materials Project"}, {"formula": "La3RuCl3", "space_group": "Pnma", "share_of_atoms": 0.389, "formation_energy_eV_per_atom": -1.823, "structure_is_by_analogy": true}, {"formula": "LaCl", "space_group": "P6_3/mmc", "share_of_atoms": 0.056, "formation_energy_eV_per_atom": -1.954, "structure_is_by_analogy": true}], "energy_above_that_mixture_meV_per_atom": -26}, "notes_on_the_results": {"notes": ["The hull is built from a list of measured and predicted phases of these elements, in the same method. Most of those were relaxed by a learned potential and then loosely by DFT, which in a few left the potential's cell as it was. Unlike the crystal, the competing phases and elements weren't searched for opposed orders of spins that no one atom holds, which could lower some of them.", "Through its 6 Cl, La1 shares faces with 2 La, edges with 4 La, and corners with 3 La (La–Cl–La 87 to 180°). Through its 7 Cl, La2 shares faces with 2 La, edges with 5 La, and corners with 4 La. That count leaves out Ru.", "The relaxed crystal is itself among the listed phases, one built by analogy with a form of Pr₆IrCl₁₁.", "Each spin is spread over several atoms or lies between them. The spin density's absolute value adds up to 1.23 μB per formula unit, and the moments within atomic spheres, without their signs, to 0.38. The state that counts as parallel spins has a net moment of 1.00 μB per formula unit.", "In r²SCAN+rVV10, a gap as narrow as this crystal's is often half the real one, or less."]}, "run_times": {"relaxation_and_ground_state": ["The learned potential PET-MAD, first guess at the structure, which DFT may not use (18 atoms): 20 s on 4 vCPUs (AMD EPYC).", "r²SCAN+rVV10 single point, 12 runs: from 6 s (18 atoms, 48 k-points, spin-polarised, light settings) to 31 s (18 atoms, 80 k-points, spin-polarised) on 16 vCPUs, summing to 2.9 min.", "r²SCAN+rVV10 single point (18 atoms, 36 k-points, light settings): 16 s on 4 vCPUs (Intel Xeon).", "r²SCAN+rVV10 relaxation, 3 runs (18 atoms): from 20 s (80 k-points, 4 steps) to 24 s (36 k-points, 5 steps) on 16 vCPUs, summing to 67 s.", "r²SCAN+rVV10 single point, 27 runs (spin-polarised): from 21 s (18 atoms, 18 k-points, light settings) to 4.6 min (36 atoms, 48 k-points) on 4 vCPUs (Intel Xeon), summing to 44 min.", "r²SCAN+rVV10 single point, 2 runs (36 atoms, 48 k-points, spin-polarised): 1.8 to 2.5 min each on 16 vCPUs (Intel Xeon).", "r²SCAN+rVV10 single point with band energies, 2 runs (36 atoms, 48 k-points, spin-polarised): 55 s (bands at 15 k-points) and 8.5 min (bands at 51 k-points) on 16 vCPUs (Intel Xeon).", "Together these used 7.7 vCPU-hours."]}}